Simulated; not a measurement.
{"formula": "InAs", "space_group": "F-43m", "property": "point defect", "of": {"defect": "Hf on In's site"}, "method": {"name": "r²SCAN+rVV10 supercell at one k-point, searched from several starting structures in PBEsol, corrected for its size, and set against HSE06's band edges, with the energies of the states that are stable or nearly so from a larger supercell of 128 atoms", "program": "VASP 6.6.1, with our DFT code for the band edges and the permittivity, and pydefect 0.10.1 for the correction", "known_error": "Twenty donors' levels were 0.15 eV from measured ones on average, but the seven deeper than 0.1 eV were 0.4 off and the worst 1.4; formation energies were 0.5 eV off for Schottky and Frenkel pairs, nearly all in halides, and a like calculation of neutral oxygen vacancies was 0.8 eV off; those tests had no larger supercell. This method failed a later check on impurities in Ge, which was that check's only host with a gap under 1 eV. It missed 7 of 21 measured levels, and we allowed at most a fifth. With each missed one put at a band edge, it was off by 24% of the gap on average, and a guess of mid-gap by 23%. That leaves out 9 more, which it hadn't settled or hadn't been run for."}, "notes": ["Spin–orbit coupling is left out, though it is strong in the 5d shell of Hf, so any level or spin that involves that shell is less sure."], "caution": "Some of these results are doubtful; see the notes after them.", "values": {"host_band_gap_eV": 0.43, "stable_charges": [1, 0], "further_charges_may_be_stable": true, "transition_levels": [{"charges": "+1/0", "above_valence_band_eV": 0.42, "below_conduction_band_eV": 0.0, "kind": "shallow donor"}], "formation_energy_with_fermi_level_at_valence_band_top_eV": {"+1": 0.94, "0": 1.36}, "formation_energy_with_fermi_level_in_mid_gap_eV": 1.16, "growth_for_these_energies": {"favours_the_defect": "most", "chemical_potentials_from_elements_at_0_K_eV": {"Hf": -1.63, "In": 0.0}, "in_equilibrium_with": ["solid HfAs from the Materials Project"]}}, "structure": {"cell": {"a": 6.082}, "sites": [["In", "4a", 0, 0, 0], ["As", "4c", 0.25, 0.25, 0.25]], "relaxed_in": "r²SCAN+rVV10", "starting_structure": "a measured one from the Crystallography Open Database"}, "ground_state": {"method": "r²SCAN+rVV10", "program": "our DFT code", "energy_above_hull_meV_per_atom": 0, "magnetic_order": "none"}, "notes_on_the_results": {"notes": ["Charges from +1 to −1 were calculated, in a supercell of 54 atoms whose images lie 12.9 Å apart. There, at one mean-value k-point, away from Γ, VASP relaxed ten defect structures with PBEsol, and then, with r²SCAN+rVV10, the best at each charge that the defect held. A relaxation stops, often at its first step in the second functional, once it is predicted to gain under 4 meV more in the first or 8 meV in the second, and that gain is counted. One that runs out of steps may have up to 50 meV left. The size correction (after Kumagai and Oba) uses a static permittivity of 14.9, from our DFT code's perturbation theory with r²SCAN. That functional gives this crystal a direct gap of only 0.15 eV, so the permittivity is a rough one, from a coarse k-mesh that avoids the points of high symmetry.", "Aligned by the mean electrostatic potential, HSE06's valence-band top lies 0.14 eV below r²SCAN+rVV10's, and its conduction-band bottom 0.16 eV above r²SCAN+rVV10's, whose gap is 0.13 eV with the supercell's settings. Unless it is said below, a deep level stays put while those edges move, so its depth changes by that edge's shift.", "With r²SCAN+rVV10, VASP also relaxed the states that are stable or nearly so in a larger supercell, of 128 atoms whose images lie 17.2 Å apart, and corrected them likewise. That changed their energies by +0.01 eV at +1. The results include those changes, while the structures and any other state's energy are the first cell's. Counting from the valence-band top, the first cell alone gave (+1/0) shallow, under 0.01 eV from the conduction-band bottom by a hydrogen-like model.", "The level (+1/0) is shallow: no deeper state of its electron was found by a search that began in PBEsol, and a hydrogen-like model with a calculated band mass of 0.046 free-electron masses binds it by under 0.01 eV.", "At a charge of +1, it has 4 As at 2.58 Å, where In had 4 As at 2.63 Å.", "Where Hf has a partly filled d or f shell, its levels are less sure, since r²SCAN misplaces such a shell. At a charge of −1 the extra electrons spread widely from each of the search's usual starting structures that settled in PBEsol, whose conduction band lies too low. So three distorted starting structures were relaxed again at a k-point where that band lies 0.63 eV higher. None gave a settled structure with those electrons localised in the gap. A DX centre isn't ruled out.", "With so narrow a gap in r²SCAN the bands are far from parabolic, so the band mass is rough, and so is a shallow level's depth. Only the nearest neighbours are listed, so longer bonds may be left out.", "The functionals r²SCAN+rVV10, HSE06 and DD-RSH-CAM agree that this defect can turn positive (a donor level), and that it is stable at a charge of +1 and 0. A level counts here however deep it is, and needn't dope the crystal. Further charges may be stable in each. The one level that can be compared is (+1/0): r²SCAN+rVV10, HSE06 and DD-RSH-CAM make it shallow by the same hydrogen-like model, and differ by 2% of the gap. These results aren't independent: each hybrid starts from r²SCAN+rVV10's structures and spins and tries no other charge, and r²SCAN+rVV10 takes HSE06's band edges.", "Across a series of dopants on In's site in this crystal, r²SCAN+rVV10 and HSE06 only partly agree on the trend of the levels that both give as values. Among 14 dopants, 27 pairs of those levels have the same charges and lie at least 5% of the gap apart in some functional, and both put 20 of these pairs in the same order. That leaves out any level that one of them doesn't settle, on which they may agree less. On whether a dopant can turn positive, negative, both or neither anywhere in the gap, they agree for 20 of the 21 whose stable charges both give. DD-RSH-CAM has too few of those levels to be compared.", "The remaining notes are on the crystal's structure and ground state.", "In r²SCAN+rVV10, a gap as narrow as this crystal's is often half the real one, or less."]}, "run_times": {"this_property": ["Our DFT code, r²SCAN single point, 2 runs (2 atoms): 2 s (6×6×6 k-mesh) and 6 s (9×9×9 k-mesh) on 4 vCPUs (AMD EPYC 9R45).", "Our DFT code, r²SCAN single point with band energies, 4 runs (2 atoms, 7×7×7 k-mesh): from 3 s (bands at 2 k-points) to 5 s (bands at 4 k-points) on 4 vCPUs, summing to 16 s.", "Our DFT code, HSE06 single point with band energies, 2 runs (2 atoms, 7×7×7 k-mesh): 5 s (bands at 1 k-point) and 17 s (bands at 2 k-points) on 16 vCPUs (AMD EPYC).", "Our DFT code, r²SCAN DFPT permittivity and Born charges with their ground state (2 atoms, 5×5×5 k-mesh): 16 s on 4 vCPUs (Intel Xeon Platinum 8488C).", "Our DFT code, r²SCAN DFPT Γ-point phonons with their ground state (2 atoms, 5×5×5 k-mesh): 31 s on 4 vCPUs (Intel Xeon Platinum 8259CL).", "pydefect, finite-size charge corrections, 13 runs: 2 to 4 s each on 4 vCPUs (AMD EPYC), summing to 42 s.", "Its runs, timed or not, include those on the perfect crystal, and any on an element, but not those behind its hull of competing phases."]}}